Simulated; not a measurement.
{"material": "Pm-3m ZrRh₃(100) on P6₃/mmc Ru₂B₃(10-12)", "family": "joints between two conductors", "design": {"substrate": "Ru2B3", "film": "ZrRh3", "fit": 1}, "method": "One abrupt interface between two stoichiometric slabs in vacuum, at 0 K, with the film strained to the substrate. Indices are on the axes of each space group's standard setting. Each crystal was relaxed beforehand in r²SCAN+rVV10 in VASP. The learned potential PET-MAD ranked its faces and endings, and with D3 chose the arrangement, and but for magnetic metals and some other magnets set the film's thinning and inner displacements and each slab's far face, which DFT holds as they are. r²SCAN+rVV10 in our DFT code (PAW, 480 eV, dipole correction) relaxed up to 6 Å on each side of the interface, and the same atoms of each slab alone, for up to three pairs of endings. The values are those of the pair with the highest work of separation less the cost of its two cuts, which is the potential's less what the bare slabs gain in DFT.", "check_against_measurements": {"summary": "The works were compared with published values for 30 pairs. The 6 pairs of solid elements, whose values rest on estimated surface energies, were 0.27 J/m² off (root mean square), but the 24 of a metal on a carbide, nitride or boride, mostly measured as liquid drops and then raised by 28% (the median by which the solid metals' calculated surface energies exceed their liquids' measured surface tensions), were 1.3 J/m² too high on average, and their differences hardly beat predicting none (1.15 against 1.26 J/m²). The work functions of 41 faces, nearly all of elements, were 0.31 eV off, and 0.11 eV too low on average. Works between other compounds, and the distance, are unchecked. About a fifth of the library was added after this comparison: most of its magnets, ordered alloys and semimetals, every crystal of over 24 atoms, and those with Pr, Nd or a noble gas.", "properties": {"work of separation": {"bar": "missed, with an error in a change of 1.18 J/m², against a bar of 0.45 and 1.44 for predicting no change", "least_change_taken_as_resolved": "1.45 J/m²"}, "contact potential": {"bar": "missed, with an error in a change of 0.41 eV, against a bar of 0.30 and 0.82 for predicting no change", "least_change_taken_as_resolved": "0.45 eV"}}}, "warnings": ["Nothing tests how far the two crystals would react in time, or whether this interface could be grown. Other faces, endings or oxygen contents can give very different values."], "caution": "Some of these results are doubtful; see the notes after them.", "substrate": {"formula": "Ru2B3", "space_group": "P6_3/mmc", "lattice_lengths_A": [2.907, 2.907, 12.76], "face": "(10-12)", "cells_in_the_ending": 1, "outer_planes_before_relaxing": "RuB₂, RuB₂ at 0.9 Å, RuB at 1.4 Å, RuB at 2.0 Å (the cut goes through a plane of RuB₃, and leaves it partly filled, with RuB₂)", "on_the_relaxed_bare_face": "each element's outermost atom lies at a depth of 0.0 Å for B and 0.3 Å for Ru", "bare_work_function_eV": 5.09}, "film": {"formula": "ZrRh3", "space_group": "Pm-3m", "lattice_lengths_A": [3.922, 3.922, 3.922], "face": "(100)", "cells_in_the_ending": 1, "outer_planes_before_relaxing": "Rh₂, ZrRh at 2.0 Å", "on_the_relaxed_bare_face": "each element's outermost atom lies at a depth of 0.0 Å for Rh and 1.8 Å for Zr", "note": "The lattice lengths are the unstrained crystal's, and the bare levels the strained film's.", "bare_work_function_eV": 4.81}, "fit": "5 cells of ZrRh₃(100) on 2 of Ru₂B₃(10-12), with [011] along [1-210], in 79.8 Å² and 160 atoms; the film is strained by +4.8% and −1.1% in the plane and −1.8% along its normal", "values": {"work_of_separation_J_per_m2": 4.89, "shortest_distance_across_A": 1.97, "contact_potential_eV": -0.28}, "standard_errors": {}, "definitions": {"work_of_separation_J_per_m2": "The energy to part the interface into two relaxed slabs, with the film still strained.", "shortest_distance_across_A": "The shortest distance between an atom of the substrate and one of the film.", "contact_potential_eV": "The film's work function less the substrate's, on the bare faces that join."}, "search": ["the learned potential PET-MAD, with D3's dispersion, relaxed 48 placings of 6 pairs of endings, and has a work of separation of 5.13 J/m² for this one", "Ru₂B₃ ends, before relaxing and in one cell of its face, in RuB₂, RuB₂ at 0.9 Å, RuB at 1.4 Å, RuB at 2.0 Å (the cut goes through a plane of RuB₃, and leaves it partly filled, with RuB₂)", "ZrRh₃ ends, before relaxing and in one cell of its face, in Rh₂, ZrRh at 2.0 Å"], "other_endings": ["in the same DFT with Ru₂B₃ ending in RuB, RuB at 0.6 Å, RuB₂ at 1.2 Å, RuB₂ at 1.9 Å (the cut goes through a plane of RuB₂, and leaves it partly filled, with RuB), which ranks 0.19 J/m² behind: contact potential −0.31 eV and work of separation 4.64 J/m², with a bare work function of 5.12 eV for Ru₂B₃ and Rh–B nearest across (its joined cell's furthest atom, of Rh, moved 0.47 Å; less sure, for a rearranged bare slab)", "in the same DFT with Ru₂B₃ ending in RuB, RuB₂ at 0.7 Å, RuB₂ at 1.4 Å, RuB at 2.0 Å (the cut goes through a plane of Ru₂B, and leaves it partly filled, with RuB), which ranks 0.35 J/m² behind: contact potential −0.14 eV and work of separation 4.46 J/m², with a bare work function of 4.94 eV for Ru₂B₃ and Rh–B nearest across (its joined cell's furthest atom, of B, moved 0.72 Å; less sure, for a rearranged bare slab)"], "bonding": "shortest distance across 1.97 Å (Rh–B, the film's atom first); contacts within 1.17 times their covalent radii and 0.7 Å of both atoms' shortest: Rh–B 25.1 per nm² at 1.97–2.46 Å, Rh–Ru 17.6 per nm² at 2.45–2.84 Å", "structure": {"cell_A": [[-5.814, 0.0, 0.0], [-2.907, -13.718, 0.0], [0.0, 0.0, 35.84]], "symbols": "B Ru Ru B B Ru B B Ru B B Ru Ru B B Ru B B Ru B B Ru Ru B B Ru B B Ru B B Ru Ru B B Ru B B Ru B B Ru Ru B B Ru B B Ru B B Ru Ru B B Ru B B Ru B B Ru Ru B B Ru B B Ru B B Ru Ru B B Ru B B Ru B B Ru Ru B B Ru B B Ru B B Ru Ru B B Ru B B Ru B Zr Rh Rh Rh Zr Rh Rh Rh Zr Rh Rh Rh Zr Rh Rh Rh Zr Rh Rh Rh Zr Rh Rh Rh Zr Rh Rh Rh Zr Rh Rh Rh Zr Rh Rh Rh Zr Rh Rh Rh Zr Rh Rh Rh Zr Rh Rh Rh Zr Rh Rh Rh Zr Rh Rh Rh Zr Rh Rh Rh", "substrate_atoms": 100, "positions_from_the_learned_potential_A": [[-4.36, -7.94, 6.92], [-5.81, -6.54, 7.07], [-2.91, -2.49, 7.31], [-4.37, -0.9, 7.41], [-4.36, -10.82, 7.76], [-5.81, -9.27, 7.94], [-2.91, -4.59, 7.92], [-4.36, -3.62, 8.41], [-4.36, -12.86, 8.48], [-5.81, -11.3, 8.62], [-2.9, -7.27, 8.96], [-4.36, -5.62, 9.29], [-4.36, -1.71, 9.54], [-5.81, -0.07, 9.78], [-2.91, -9.89, 9.99], [-4.36, -8.28, 10.29], [-4.36, -3.74, 10.29], [-5.82, -2.72, 10.79], [-2.91, -11.89, 10.83], [-4.36, -10.3, 11.07], [-4.36, -6.36, 11.32], [-5.81, -4.74, 11.6], [-2.91, -0.8, 11.84], [-4.36, -12.91, 12.1], [-4.36, -8.96, 12.35], [-5.81, -7.35, 12.62], [-2.91, -2.83, 12.64], [-4.36, -1.78, 13.15], [-4.36, -10.99, 13.17], [-5.81, -9.4, 13.41], [-2.91, -5.42, 13.64], [-4.36, -3.82, 13.9], [-4.36, -13.61, 14.23], [-5.82, -12.01, 14.53], [-2.91, -8.05, 14.66], [-4.36, -6.44, 14.89], [-4.36, -1.9, 15.0], [-5.82, -0.87, 15.62], [-2.9, -10.08, 15.47], [-4.36, -8.47, 15.68], [-4.36, -4.5, 16.02], [-5.82, -2.91, 16.21], [-2.9, -12.67, 16.6], [-4.36, -11.17, 17.04], [-4.36, -7.09, 16.97], [-5.81, -5.51, 17.16], [-2.87, -1.43, 17.57], [-4.36, -12.62, 18.31], [-4.36, -9.12, 17.64], [-5.81, -7.51, 17.94], [-7.27, -7.94, 6.92], [-2.91, -6.54, 7.07], [-5.81, -2.49, 7.31], [-1.46, -0.9, 7.41], [-7.27, -10.82, 7.76], [-2.9, -9.27, 7.94], [-5.81, -4.59, 7.92], [-1.45, -3.62, 8.41], [-7.26, -12.86, 8.48], [-2.9, -11.3, 8.62], [-5.81, -7.27, 8.96], [-1.45, -5.62, 9.29], [-1.45, -1.71, 9.54], [-2.91, -0.07, 9.78], [-5.81, -9.89, 9.99], [-7.27, -8.28, 10.29], [-1.45, -3.74, 10.29], [-2.91, -2.72, 10.79], [-5.81, -11.89, 10.83], [-7.27, -10.3, 11.07], [-1.45, -6.36, 11.32], [-2.91, -4.74, 11.6], [-5.81, -0.8, 11.84], [-7.27, -12.91, 12.1], [-7.27, -8.96, 12.35], [-2.91, -7.35, 12.62], [-5.81, -2.83, 12.64], [-1.45, -1.78, 13.15], [-7.27, -10.99, 13.16], [-2.91, -9.4, 13.41], [-5.81, -5.42, 13.64], [-1.45, -3.82, 13.9], [-7.27, -13.61, 14.23], [-2.91, -12.01, 14.53], [-5.81, -8.05, 14.66], [-1.45, -6.43, 14.89], [-1.45, -1.9, 14.99], [-2.91, -0.87, 15.62], [-5.82, -10.08, 15.47], [-7.27, -8.47, 15.68], [-1.45, -4.5, 16.02], [-2.9, -2.92, 16.21], [-5.81, -12.67, 16.6], [-7.27, -11.18, 17.08], [-7.27, -7.08, 16.96], [-2.91, -5.51, 17.16], [-5.84, -1.43, 17.57], [-7.27, -12.59, 18.38], [-7.27, -9.1, 17.64], [-2.91, -7.51, 17.94], [-1.45, -4.34, 28.84], [-4.36, -4.34, 28.92], [-2.91, -2.97, 27.05], [-2.91, -5.71, 27.05], [-1.46, -4.34, 25.09], [-4.36, -4.34, 25.11], [-2.92, -2.94, 23.17], [-2.9, -5.65, 23.24], [-1.46, -4.21, 21.21], [-4.37, -4.26, 21.21], [-2.95, -3.01, 19.02], [-2.93, -5.77, 19.62], [-4.36, -7.08, 28.84], [-7.27, -7.09, 28.92], [-5.82, -5.71, 27.05], [-5.82, -8.46, 27.05], [-4.37, -7.08, 25.09], [-7.27, -7.09, 25.11], [-5.83, -5.65, 23.24], [-5.83, -8.5, 23.22], [-4.36, -7.01, 21.51], [-7.27, -7.03, 21.44], [-5.8, -5.76, 19.62], [-5.81, -8.45, 19.76], [-4.36, -12.57, 28.84], [-7.27, -12.58, 28.92], [-5.82, -11.2, 27.05], [-2.91, -0.23, 27.05], [-4.37, -12.57, 25.09], [-7.27, -12.57, 25.11], [-5.81, -11.25, 23.21], [-2.91, -0.24, 23.13], [-4.36, -12.57, 21.22], [-7.27, -12.62, 21.15], [-5.8, -11.14, 18.96], [-2.9, -0.21, 19.11], [-7.27, -9.83, 28.84], [-4.36, -9.83, 28.92], [-2.91, -8.46, 27.05], [-2.91, -11.2, 27.05], [-7.27, -9.83, 25.09], [-4.36, -9.83, 25.11], [-2.9, -8.5, 23.21], [-2.92, -11.25, 23.21], [-7.27, -10.01, 21.35], [-4.36, -9.94, 21.32], [-2.91, -8.45, 19.76], [-2.92, -11.14, 18.96], [-4.36, -1.6, 28.84], [-1.46, -1.6, 28.92], [-5.82, -0.23, 27.05], [-5.82, -2.97, 27.05], [-4.37, -1.6, 25.09], [-1.46, -1.6, 25.11], [-5.81, -0.24, 23.13], [-5.81, -2.94, 23.17], [-4.37, -1.63, 21.14], [-1.46, -1.58, 21.12], [-5.81, -0.21, 19.11], [-5.78, -3.0, 19.03]], "relaxed_positions_A": [[-4.36, -7.94, 6.92], [-5.81, -6.54, 7.07], [-2.91, -2.49, 7.31], [-4.37, -0.9, 7.41], [-4.36, -10.82, 7.76], [-5.81, -9.27, 7.94], [-2.91, -4.59, 7.92], [-4.36, -3.62, 8.41], [-4.36, -12.86, 8.48], [-5.81, -11.3, 8.62], [-2.9, -7.27, 8.96], [-4.36, -5.62, 9.29], [-4.36, -1.71, 9.54], [-5.81, -0.07, 9.78], [-2.91, -9.89, 9.99], [-4.36, -8.28, 10.29], [-4.36, -3.74, 10.29], [-5.82, -2.72, 10.79], [-2.91, -11.89, 10.83], [-4.36, -10.3, 11.07], [-4.36, -6.36, 11.32], [-5.81, -4.74, 11.6], [-2.91, -0.8, 11.84], [-4.36, -12.91, 12.1], [-4.36, -8.96, 12.35], [-5.81, -7.35, 12.62], [-2.91, -2.83, 12.64], [-4.36, -1.79, 13.15], [-4.36, -11.0, 13.16], [-5.81, -9.4, 13.41], [-2.91, -5.42, 13.64], [-4.36, -3.82, 13.9], [-4.36, -13.61, 14.22], [-5.81, -12.0, 14.51], [-2.91, -8.06, 14.65], [-4.36, -6.44, 14.89], [-4.36, -1.89, 15.01], [-5.82, -0.86, 15.6], [-2.9, -10.08, 15.47], [-4.36, -8.47, 15.67], [-4.36, -4.52, 15.99], [-5.82, -2.93, 16.21], [-2.9, -12.65, 16.63], [-4.36, -11.14, 17.01], [-4.36, -7.09, 16.95], [-5.81, -5.51, 17.18], [-2.86, -1.38, 17.51], [-4.36, -12.6, 18.3], [-4.36, -9.12, 17.65], [-5.81, -7.53, 17.92], [-7.27, -7.94, 6.92], [-2.91, -6.54, 7.07], [-5.81, -2.49, 7.31], [-1.46, -0.9, 7.41], [-7.27, -10.82, 7.76], [-2.9, -9.27, 7.94], [-5.81, -4.59, 7.92], [-1.45, -3.62, 8.41], [-7.26, -12.86, 8.48], [-2.9, -11.3, 8.62], [-5.81, -7.27, 8.96], [-1.45, -5.62, 9.29], [-1.45, -1.71, 9.54], [-2.91, -0.07, 9.78], [-5.81, -9.89, 9.99], [-7.27, -8.28, 10.29], [-1.45, -3.74, 10.29], [-2.91, -2.72, 10.79], [-5.81, -11.89, 10.83], [-7.27, -10.3, 11.07], [-1.45, -6.36, 11.32], [-2.91, -4.74, 11.6], [-5.81, -0.8, 11.84], [-7.27, -12.91, 12.1], [-7.27, -8.96, 12.35], [-2.91, -7.35, 12.62], [-5.81, -2.83, 12.64], [-1.45, -1.79, 13.15], [-7.27, -11.0, 13.16], [-2.91, -9.4, 13.41], [-5.81, -5.42, 13.64], [-1.45, -3.82, 13.9], [-7.27, -13.61, 14.22], [-2.91, -12.0, 14.51], [-5.81, -8.06, 14.65], [-1.45, -6.44, 14.89], [-1.45, -1.9, 15.0], [-2.9, -0.86, 15.6], [-5.82, -10.08, 15.47], [-7.27, -8.46, 15.67], [-1.45, -4.52, 16.0], [-2.9, -2.93, 16.21], [-5.82, -12.65, 16.63], [-7.27, -11.15, 17.04], [-7.27, -7.08, 16.94], [-2.91, -5.51, 17.18], [-5.86, -1.38, 17.51], [-7.27, -12.59, 18.38], [-7.27, -9.1, 17.66], [-2.91, -7.53, 17.92], [-1.45, -4.36, 28.86], [-4.36, -4.36, 28.93], [-2.91, -2.99, 27.06], [-2.91, -5.73, 27.07], [-1.46, -4.36, 25.11], [-4.36, -4.36, 25.13], [-2.91, -2.95, 23.17], [-2.89, -5.66, 23.23], [-1.46, -4.22, 21.2], [-4.36, -4.27, 21.22], [-2.95, -3.01, 18.98], [-2.93, -5.78, 19.61], [-4.36, -7.1, 28.86], [-7.27, -7.1, 28.93], [-5.82, -5.73, 27.06], [-5.82, -8.47, 27.07], [-4.37, -7.1, 25.11], [-7.27, -7.1, 25.13], [-5.83, -5.66, 23.23], [-5.82, -8.52, 23.23], [-4.36, -7.03, 21.52], [-7.27, -7.06, 21.47], [-5.8, -5.79, 19.61], [-5.82, -8.45, 19.75], [-4.36, -12.59, 28.86], [-7.27, -12.59, 28.93], [-5.82, -11.22, 27.06], [-2.91, -0.24, 27.07], [-4.37, -12.59, 25.11], [-7.27, -12.59, 25.13], [-5.8, -11.27, 23.21], [-2.91, -0.26, 23.14], [-4.36, -12.59, 21.23], [-7.27, -12.62, 21.18], [-5.8, -11.13, 19.0], [-2.91, -0.23, 19.11], [-7.27, -9.84, 28.86], [-4.36, -9.85, 28.93], [-2.91, -8.47, 27.06], [-2.91, -11.22, 27.07], [-7.27, -9.84, 25.11], [-4.36, -9.85, 25.13], [-2.91, -8.52, 23.23], [-2.92, -11.27, 23.22], [-7.27, -10.01, 21.37], [-4.36, -9.96, 21.31], [-2.9, -8.45, 19.75], [-2.93, -11.13, 19.0], [-4.36, -1.61, 28.86], [-1.45, -1.62, 28.93], [-5.82, -0.24, 27.06], [-5.82, -2.99, 27.07], [-4.37, -1.61, 25.11], [-1.45, -1.62, 25.13], [-5.82, -0.26, 23.14], [-5.81, -2.96, 23.18], [-4.36, -1.65, 21.16], [-1.45, -1.6, 21.11], [-5.81, -0.23, 19.11], [-5.77, -3.01, 18.98]], "largest_force_eV_per_A": 0.067}, "notes_on_the_results": {"warnings": ["The joined cell has rearranged, moving an atom of B in Ru₂B₃ by 1.2 Å, and another search could end elsewhere.", "The crystals have begun to react or mix, and the values include that. These atoms have lost at least half of their shortest bonds to their own crystal, and are bonded to the other: 4 B of Ru₂B₃ (from B to Rh)."]}, "run_times": ["structure search with the learned potential PET-MAD and D3 (160 atoms): 387 s on 16 vCPUs (AMD EPYC).", "r²SCAN+rVV10 relaxation of a slab in our DFT code, 7 runs (60 to 160 atoms): 88 to 557 s each on 16 vCPUs (AMD EPYC).", "r²SCAN+rVV10 single point of a slab in our DFT code, 7 runs (60 to 160 atoms): 59 to 356 s each on 16 vCPUs (AMD EPYC)."]}